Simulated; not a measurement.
{"formula": "RhSb2", "space_group": "P2_1/c", "property": "point defect", "of": {"defect": "Te on Sb's site", "site": ["Sb", "4e", 0.349, 0.6357, 0.1274]}, "method": {"name": "HSE06 supercell at one k-point, with the atoms held where r²SCAN left them after a search in PBEsol, and corrected for its size", "program": "VASP 6.6.1, with our DFT code for the band gap and the permittivities, and pydefect 0.10.1 for the correction", "known_error": "Twenty donors' levels were 0.13 eV from measured ones on average, but the eight deeper than 0.1 eV were 0.3 off and the worst 1.2; those tests had no host whose gap r²SCAN closes."}, "notes": ["This method can miss carriers that trap themselves on low-spin Co in its oxides, so it may miss one on Rh here, and a shallow level may in truth be deep.", "Only the nearest neighbours are listed, so longer bonds may be left out.", "A shallow level's depth isn't the hybrid's own, since the model takes its mass and permittivity from the study in r²SCAN."], "caution": "Some of these results are doubtful; see the notes after them.", "structure": {"cell": {"a": 6.661, "b": 6.606, "c": 6.738, "beta": 116.21}, "sites": [["Rh", "4e", 0.2288, -0.0001, 0.2133], ["Sb", "4e", 0.1552, 0.1378, 0.8252], ["Sb", "4e", 0.349, 0.6357, 0.1274]], "relaxed_in": "r²SCAN", "starting_structure": "a measured one from the Crystallography Open Database"}, "values": {"host_band_gap_eV": 0.12, "stable_charges": [1, 0], "transition_levels": [{"charges": "+1/0", "above_valence_band_eV": 0.12, "below_conduction_band_eV": 0.0, "kind": "shallow donor"}]}, "ground_state": {"method": "r²SCAN", "program": "our DFT code", "energy_above_hull_meV_per_atom": 0, "magnetic_order": "none"}, "notes_on_the_results": {"notes": ["Charges from +1 to −1 were calculated, in a supercell of 48 atoms whose images lie 9.7 Å apart. There, at one mean-value k-point, away from Γ, VASP relaxed eleven defect structures with PBEsol, and then, with r²SCAN, the best at each charge that the defect held. A relaxation stops, often at its first step in the second functional, once it is predicted to gain under 4 meV more in the first or 8 meV in the second, and that gain is counted. One that runs out of steps may have up to 50 meV left. The size correction (after Kumagai and Oba) uses a static permittivity of 32 to 35 by axis, from our DFT code's perturbation theory with r²SCAN. That functional gives this crystal a direct gap of only 0.18 eV, so the permittivity is a rough one, from a coarse k-mesh that avoids the points of high symmetry. Of two sites it is on the one that is lowest at a charge of +1, by 0.04 eV in PBEsol. Its other charges were started only there, and on another site its levels may differ.", "VASP then ran HSE06 on three of the defect's structures and on the perfect cell, with the atoms held. Those are the states that were stable in r²SCAN or might become so, and the hybrid hasn't tested any other charge. The valence-band top is the perfect cell's highest level, moved by r²SCAN's step from its k-point to the true top, and the gap of 0.1 eV is HSE06's by our DFT code. Spin–orbit coupling is left out, and may narrow that gap by up to a few tenths of an eV.", "As the Fermi level rises through the gap, the defect's charge goes from +1 to 0. (+1/0) is shallow: no deeper state of its electron was found, and a hydrogen-like model with a calculated band mass of 0.51 free-electron masses binds it by under 0.01 eV. No negative state was found to be stable in the gap (though the crossing (+1/−1) lies only 0.06 eV inside the conduction band).", "Counting from the valence-band top, the study from r²SCAN's energies, in the same gap, has (+1/0) shallow, under 0.01 eV from the conduction-band bottom by a hydrogen-like model.", "At a charge of +1, it has 3 Rh at 2.67 to 2.70 Å and 1 Sb at 2.91 Å, where Sb had 3 Rh at 2.69 Å and 1 Sb at 2.87 Å.", "The remaining notes are on the crystal's structure and ground state.", "In r²SCAN, a gap as narrow as this crystal's is often half the real one, or less."]}, "run_times": {"this_property": ["Our DFT code, r²SCAN single point, 2 runs (12 atoms): 11 s (32 k-points) and 26 s (144 k-points) on 4 vCPUs (AMD EPYC).", "Our DFT code, r²SCAN single point with band energies, 2 runs (12 atoms, 96 k-points): 9 s (bands at 56 k-points) and 18 s (bands at 155 k-points) on 16 vCPUs (AMD EPYC).", "Our DFT code, r²SCAN single point with band energies, 3 runs (12 atoms): from 13 s (72 k-points, bands at 4 k-points) to 20 s (96 k-points, bands at 20 k-points) on 4 vCPUs (AMD EPYC), summing to 51 s.", "Our DFT code, HSE06 single point with band energies, 3 runs (12 atoms, 64 k-points): from 4.1 min (bands at 5 k-points) to 5.5 min (bands at 7 k-points) on 16 vCPUs (AMD EPYC), summing to 14 min.", "Our DFT code, r²SCAN DFPT permittivity and Born charges with their ground state (12 atoms, 36 k-points): 4.1 min on 16 vCPUs (AMD EPYC).", "Our DFT code, r²SCAN DFPT Γ-point phonons with their ground state (12 atoms, 36 k-points): 15 min on 16 vCPUs (AMD EPYC).", "pydefect, finite-size charge corrections, 13 runs: 2 to 3 s each on 4 vCPUs, summing to 29 s.", "Its runs, timed or not, include those on the perfect crystal, and the semilocal search for the defect's structures."]}}